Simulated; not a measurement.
{"formula": "Al2(SeO4)3", "space_group": "R-3", "property": "effective masses", "method": {"name": "r²SCAN without spin–orbit coupling or phonons, as the bare bands' conductivity masses, averaged over each edge's carriers at 300 K", "program": "The DFT code and BoltzTraP2 26.3.1", "known_error": "We have no test on bands as narrow as its holes', whose masses depend strongly on the functional, and whose real carriers often hop as small polarons, while in our tests the electrons' masses of 12 semiconductors were 8% off HSE06's."}, "notes": ["A carrier's mass is the harmonic mean over directions.", "The distance to the next band is the least at one k-point, among the states within 0.1 eV of the edge.", "Coordinates of k are in the reciprocal axes of the conventional cell.", "The remaining notes are on the crystal's structure and ground state.", "The gap in r²SCAN is typically 20 to 30% too narrow, by our tests."], "caution": "The crystal's structure or ground state is in some doubt; see the notes after the results.", "values": {"electron_mass_mₑ": 0.63, "electron_masses_by_direction_mₑ": {"in the ab plane": 0.62, "along c": 0.66}, "electron_density_of_states_mass_mₑ": 0.62, "effective_density_of_conduction_states_at_300_K_per_cm3": 1.2e+19, "conduction_bottom_at": "Γ", "distance_to_the_next_conduction_band_eV": 1.24, "hole_mass_mₑ": 12, "hole_masses_by_direction_mₑ": {"in the ab plane": 15, "along c": 8.6}, "hole_density_of_states_mass_mₑ": 18, "effective_density_of_valence_states_at_300_K_per_cm3": 2e+21, "valence_top_at": "near k = (0.37, −0.11, 0.67)", "distance_to_the_next_valence_band_eV": 0.0}, "structure": {"cell": {"a": 8.309, "c": 22.288}, "sites": [["Al", "6c", 0, 0, 0.1422], ["Al", "6c", 0, 0, 0.3514], ["Se", "18f", 0.0024, 0.2871, 0.7489], ["O", "18f", 0.0151, 0.8164, 0.1872], ["O", "18f", 0.0343, 0.1914, 0.0886], ["O", "18f", 0.0895, 0.2149, 0.3998], ["O", "18f", 0.0928, 0.2156, 0.6969]], "relaxed_in": "r²SCAN", "starting_structure": "a calculated one from the Materials Project"}, "ground_state": {"method": "r²SCAN", "program": "dft", "energy_above_hull_meV_per_atom": 0, "magnetic_order": "none"}, "notes_on_the_results": {"notes": ["The remaining notes are on the crystal's structure and ground state.", "Learned potentials relaxed some other structures of this formula and put them higher, and DFT didn't calculate them, so one may still be lower."]}, "run_times": {"this_property": ["r²SCAN single point with band energies, 5 runs (34 atoms, 25 k-points): from 9 s (bands at 23 k-points) to 51 s (bands at 320 k-points) on 16 vCPUs (AMD EPYC), summing to 2.5 min.", "r²SCAN single point with band energies (34 atoms, 25 k-points, bands at 1 k-point): 13 s on 4 vCPUs (AMD EPYC).", "BoltzTraP2, band interpolation and Boltzmann transport (34 atoms, 10 bands, 280 irreducible k-points): 4 s on 4 vCPUs (AMD EPYC).", "Together these used 41 vCPU-minutes."]}}